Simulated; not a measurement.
{"formula": "Ba4SbAsO", "space_group": "Cmcm", "property": "effective masses", "method": {"name": "r²SCAN+rVV10 without spin–orbit coupling or phonons, as the bare bands' conductivity masses, averaged over each edge's carriers at 300 K", "program": "The DFT code and BoltzTraP2 26.3.1", "known_error": "In our tests against HSE06 with spin–orbit coupling, r²SCAN's mean masses were 8% off for the electrons of 12 semiconductors and 13% off for the holes of nine, which were mostly too light."}, "notes": ["A carrier's mass is the harmonic mean over directions.", "The distance to the next band is the least at one k-point, among the states within 0.1 eV of the edge.", "Spin–orbit coupling on its heavy atoms can change the masses markedly.", "Coordinates of k are in the reciprocal axes of the conventional cell.", "The remaining notes are on the crystal's structure and ground state.", "Without spin–orbit coupling, a narrow gap in r²SCAN+rVV10 of a compound of Sb, Te, Hg or Tl can be too wide as well as too narrow.", "With spin–orbit coupling a gap in r²SCAN+rVV10 is usually too narrow, so it needn't be nearer the real one than the gap without."], "structure": {"cell": {"a": 7.315, "b": 17.882, "c": 7.348}, "sites": [["Ba", "4c", 0, 0.0669, 0.25], ["Ba", "4c", 0, 0.4161, 0.25], ["Ba", "8d", 0.25, 0.25, 0], ["Sb", "4c", 0, 0.6104, 0.25], ["As", "4c", 0, 0.8834, 0.25], ["O", "4c", 0, 0.2621, 0.25]], "relaxed_in": "r²SCAN+rVV10", "starting_structure": "a calculated one from the Alexandria database"}, "values": {"electron_mass_mₑ": 0.28, "electron_masses_by_direction_mₑ": {"along a": 0.2, "along c": 0.21, "along b": 0.86}, "electron_density_of_states_mass_mₑ": 0.31, "effective_density_of_conduction_states_at_300_K_per_cm3": 4.4e+18, "conduction_bottom_at": "zone-boundary point k = (0, 1, 0)", "distance_to_the_next_conduction_band_eV": 0.45, "hole_mass_mₑ": 0.42, "hole_masses_by_direction_mₑ": {"along c": 0.29, "along a": 0.3, "along b": 3.2}, "hole_density_of_states_mass_mₑ": 0.92, "effective_density_of_valence_states_at_300_K_per_cm3": 2.2e+19, "valence_top_at": "zone-boundary point k = (0, 1, 0)", "distance_to_the_next_valence_band_eV": 0.0}, "ground_state": {"method": "r²SCAN+rVV10", "program": "dft", "energy_above_hull_meV_per_atom": 14, "magnetic_order": "none"}, "notes_on_the_results": {"notes": ["The remaining notes are on the crystal's structure and ground state.", "The crystal lies 14 meV per atom above another structure of this formula, one from OQMD in space group I4mm."]}, "run_times": {"this_property": ["r²SCAN+rVV10 single point with band energies, 6 runs (14 atoms, 24 k-points): from 11 s (bands at 27 k-points) to 33 s (bands at 320 k-points) on 16 vCPUs (AMD EPYC), summing to 2.1 min.", "BoltzTraP2, band interpolation and Boltzmann transport (14 atoms, 4 bands, 612 irreducible k-points): 11 s on 4 vCPUs (Intel Xeon).", "Together these used 35 vCPU-minutes."]}}